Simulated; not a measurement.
{"formula": "LaScPd2", "space_group": "R-3m", "property": "electric field gradients and quadrupole couplings", "method": {"name": "r²SCAN", "program": "our DFT code", "known_error": "In our tests on 74 crystals, 83 quadrupole couplings of various elements lay typically 10% from the measured ones, and within 25% four times in five, though small ones can be far off."}, "notes": ["The gradients are for atoms at rest. Vzz is the tensor's principal value of largest size. A coupling is the size of eQVzz/h, for the isotope's tabulated quadrupole moment Q (Stone, IAEA, INDC(NDS)-0833, 2021).", "The gradient at Pd is what is left of large parts that cancel. In our repeats of gradients over 0.3 × 10²¹ V/m² that passed our other checks, our DFT code's and VASP's sizes differed by over a quarter at 3 of 36 sites of Pd and 12 of 55 of Pt."], "caution": "Some of these results are doubtful; see the notes after them.", "values": {"sites": {"La": {"Vzz_1e21_V_per_m2": -6.16, "asymmetry": 0.0, "isotope": "139La", "quadrupole_coupling_size_MHz": 30.7, "highest_NQR_line_MHz": 6.58}, "Sc": {"Vzz_1e21_V_per_m2": 6.16, "asymmetry": 0.0, "Vzz_axis": "along c", "isotope": "45Sc", "quadrupole_coupling_size_MHz": 32.8, "highest_NQR_line_MHz": 7.02}, "Pd": {"Vzz_1e21_V_per_m2": 1.84, "asymmetry": 0.0, "isotope": "105Pd", "quadrupole_coupling_size_MHz": 29.4, "highest_NQR_line_MHz": 8.81}}}, "structure": {"cell": {"a": 4.596, "c": 14.84}, "sites": [["La", "3a", 0, 0, 0], ["Sc", "3b", 0, 0, 0.5], ["Pd", "6c", 0, 0, 0.2146]], "relaxed_in": "r²SCAN", "starting_structure": "a calculated one from the Alexandria database"}, "ground_state": {"method": "r²SCAN", "program": "our DFT code", "energy_above_hull_meV_per_atom": 79, "magnetic_order": "none"}, "notes_on_the_results": {"notes": ["At La and Pd, a coarser mesh of k-points may change the gradient by up to a quarter, or by 0.04 × 10²¹ V/m² where it is small."]}, "run_times": {"this_property": ["Our DFT code, r²SCAN single point with electric field gradients, 2 runs (4 atoms): 10 s (5,488 k-points) and 31 s (12,096 k-points) on 16 vCPUs (Intel Xeon)."]}}